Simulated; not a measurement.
{"title": "Electromigration barriers: the W adatom on W(321)", "crystal": {"formula": "W", "structure": "bcc", "space group": "Im-3m (229)", "r²SCAN conventional cell's edges in Å, and its angles": [3.169, 3.169, 3.169, 90.0, 90.0, 90.0]}, "face": "An ideal cut, bare and relaxed, with no search for a reconstruction.", "method": "Plane-wave PAW DFT, in a periodic slab of 72 atoms, 9.1 Å thick, with its lowest layers held, about 15 Å of vacuum and a dipole correction, at the perfect crystal's lattice at 0 K, with no spin–orbit coupling or zero-point energy. The learned potential PET-MAD proposed the starting structures, and gives none of the values. Structures and vibrations are r²SCAN's, without spin, with 0.25 eV of Gaussian smearing and k-points about 0.24 Å⁻¹ apart. Energies are single points on an interpolated mesh that is twice as fine, extrapolated from 0.15 eV of smearing to none, each with a search for lower electronic and magnetic states at 0.30 Å⁻¹. PBEsol and RPBE take those structures, scaled to their own volumes of the crystal. The smooth cutoff's middle is 360 eV in r²SCAN and 360 eV in the others.", "lab_check": "This method missed its lab check. The main method differed from 11 measured barriers of a metal's own adatom, on faces of Al, Cu, Ir, Rh and W, by 22% on average (9 too high), and gave no value for 1 more. Our limit for passing is 20%. Vacancies, formation energies and compounds' faces are unchecked.", "our_tests": "In r²SCAN, on pure metals, larger slabs moved 47 defects' easiest barriers on average by 5% of their mean size (0.29 eV at most, and 8 by over 10%), their formation energies by 10% (0.22 eV, and 22), and 39 activation energies by 4% (0.28 eV, and 7). Denser k-points moved barriers and activation energies by under 1% on average, and δD's prefactor by up to twofold. Compounds' faces weren't tested so. A search can miss a lower form or route. ", "about": "As this defect travels it carries 1 W atom with it. A migration barrier is the highest saddle of the lowest route found on which the defect advances without end, over the lowest form that has the same atoms, which needn't lie on that route. How much it carries depends on its number too, so the activation energy adds its formation energy, with atoms taken from or given to the bulk. δD is its number per area in equilibrium, with its vibrations' entropy, times its diffusion coefficient and an atom's volume, on a terrace with no steps or thermal expansion. Neither δD nor the activation energy is given where it forms for under 0.15 eV in this slab, since a face with so cheap a defect wouldn't stay as it was cut. Rates are from classical harmonic transition-state theory, with the forms in equilibrium with each other, and are poor for barriers under about 0.15 eV. All methods use r²SCAN's vibrations of all the free atoms, in which any mode under 0.6 THz counts as that, but for a saddle's unstable one. Diffusion is that of a walk on the listed hops. A hop with no prefactor of its own takes that of r²SCAN's limiting one, and a form with no vibrations of its own takes the entropy of r²SCAN's lowest. The walk's count of parallel paths can be threefold off. The temperatures stand for a working chip, an accelerated test and the hottest step in making its wiring, at zero pressure. The current's force isn't calculated here. Lengths are in Å, volumes in Å³, charges in e and moments in μB. Bader charges are rough, and are left out where the program found their basins unstable.", "search": {"about": "The potential tried the extra atom's hops, alone and in exchange with a neighbour. The defect could have at most two further misplaced atoms or empty sites, within about 5 Å, and no deeper than 1.6 Å. That width left out its displaced neighbours. A second search, from another seed, went on from the first. It sought no saddle over 7 eV. r²SCAN screened the likely hops by single points, and refined the lowest routes by climbing-image elastic bands.", "on the potential": {"forms": 5, "elastic bands": 214}, "in r²SCAN": {"single points": 13, "relaxations": 3, "elastic bands": 4}}, "formation energy of its lowest form, eV": {"r²SCAN": 0.8, "PBEsol": 0.8, "RPBE": 0.73, "spread": "0.07 eV, or 10% of their mean size"}, "supercell": [[9.1481, -6.8458, 0.0], [7.3185, 6.8458, 0.0], [0.0, 0.0, 24.0]], "top layers of the clean face, in r²SCAN": {"W": {"mean Bader charge": -0.05, "mean moment": 0.0}}, "forms, with energies over each method's lowest": [{"form": 1, "energy, eV": {"r²SCAN": 0.0, "PBEsol": 0.0, "RPBE": 0.0}, "in r²SCAN": {"parts": [{"part": "W adatom", "height over the top": 0.69, "straight beneath": "no atom", "neighbours": {"W": "1 at 2.43, 1 at 2.65, 1 at 2.73, 1 at 2.85, 1 at 2.99, 1 at 3.03"}, "Bader charge": -0.2}], "structure": {"elements, in order": "W73", "positions": [[0.9148, 0.489, 6.5], [9.1481, -3.9119, 7.3469], [10.9777, -1.467, 8.1939], [1.8296, 0.978, 9.0408], [10.0629, -3.4229, 9.8878], [3.6592, 0.489, 6.5], [11.8925, -3.9119, 7.3469], [13.7221, -1.467, 8.1939], [4.574, 0.978, 9.0408], [3.6592, 3.4229, 9.8878], [6.4036, 0.489, 6.5], [5.4888, 2.9339, 7.3469], [7.3184, 5.3788, 8.1939], [7.3184, 0.978, 9.0408], [6.4036, 3.4229, 9.8878], [9.1481, 0.489, 6.5], [8.2333, 2.9339, 7.3469], [2.7444, -1.467, 8.1939], [10.0629, 0.978, 9.0408], [9.1481, 3.4229, 9.8878], [11.8925, 0.489, 6.5], [10.9777, 2.9339, 7.3469], [5.4888, -1.467, 8.1939], [12.8073, 0.978, 9.0408], [4.574, -3.4229, 9.8878], [14.6369, 0.489, 6.5], [6.4037, -3.9119, 7.3469], [8.2333, -1.467, 8.1939], [8.2333, -5.8678, 9.0408], [7.3185, -3.4229, 9.8878], [9.1371, -0.9802, 10.7247], [9.1539, -5.3828, 11.5399], [11.005, -2.924, 12.4343], [10.0802, -0.4861, 13.2843], [10.0385, -4.8992, 14.0414], [9.1295, -2.4855, 14.9666], [16.4178, -0.0043, 15.6489], [11.8818, -0.9774, 10.718], [2.7742, 1.4735, 11.5901], [4.5967, 3.9166, 12.4496], [12.8196, -0.4797, 13.2748], [3.6814, 1.9651, 14.2066], [11.8603, -2.4798, 14.9395], [2.6644, 0.0119, 15.6789], [14.6254, -0.9886, 10.7222], [5.5159, 1.4786, 11.6037], [7.3474, 3.9158, 12.449], [15.5563, -0.4867, 13.2598], [6.4297, 1.9664, 14.169], [5.4704, 4.4061, 14.8862], [5.4119, -0.0615, 15.6456], [8.2273, 5.8585, 10.7168], [8.2587, 1.4769, 11.6039], [10.0887, 3.9179, 12.4484], [1.8432, -0.484, 13.2739], [9.1713, 1.9707, 14.1763], [8.1946, 4.4114, 14.9013], [8.1584, -0.0604, 15.6492], [3.6526, -0.9775, 10.7224], [10.9967, 1.48, 11.6056], [5.5166, -2.9255, 12.441], [4.5906, -0.4837, 13.286], [11.8973, 1.9783, 14.1768], [3.6145, -2.4431, 14.8878], [10.8876, -0.0643, 15.6335], [6.3941, -0.9767, 10.7218], [13.7359, 1.4718, 11.5989], [8.2546, -2.9366, 12.4333], [7.3408, -0.4913, 13.2922], [7.3117, -4.8869, 14.1474], [6.3717, -2.454, 14.8866], [13.6508, -0.0534, 15.6204], [1.5671, 2.4234, 16.3239]]}}}, {"form": 2, "energy, eV": {"r²SCAN": 1.13, "PBEsol": 1.19, "RPBE": 1.0}, "in r²SCAN": {"parts": [{"part": "W adatom", "height over the top": 1.38, "straight beneath": "no atom", "neighbours": {"W": "2 at 2.44, 1 at 2.72, 1 at 2.93"}}]}}, {"form": 3, "energy, eV": {"r²SCAN": 2.11, "PBEsol": 2.04, "RPBE": 1.89}, "in r²SCAN": {"parts": [{"part": "W adatom", "height over the top": 0.52, "straight beneath": "W, 4.6 down", "neighbours": {"W": "1 at 2.38, 1 at 2.54, 1 at 2.60, 1 at 2.89"}}], "dumbbell": "W and W share W's site, 2.38 Å apart.", "other atoms far off any site, with that distance": [["W", 1.27]]}}], "hops, with energies likewise": [{"hop": 1, "from form": 1, "to form": 1, "moves": ["W goes 2.74 Å"], "saddle, eV": {"r²SCAN": 0.97, "PBEsol": 0.94, "RPBE": 0.9}, "r²SCAN Vineyard prefactor from form 1, THz": 5.8}, {"hop": 2, "from form": 2, "to form": 1, "moves": ["W goes 2.73 Å"], "saddle, eV": {"r²SCAN": 1.74, "PBEsol": 1.78, "RPBE": 1.59}}, {"hop": 3, "from form": 1, "to form": 3, "moves": ["W goes 1.32 Å", "W goes 1.29 Å, from W's site to off the sites"], "saddle, eV": {"r²SCAN": 2.16, "PBEsol": 2.09, "RPBE": 1.97}}, {"hop": 4, "from form": 3, "to form": 2, "moves": ["W goes 1.51 Å, from off the sites to W's site", "W goes 1.28 Å"], "saddle, eV": {"r²SCAN": 2.34, "PBEsol": 2.29, "RPBE": 2.14}, "r²SCAN Vineyard prefactor from form 1, THz": 11.0}], "directions": {"along [-111]": {"the hops in one period of r²SCAN's route, each in some orientation and sense": [1], "limiting hop": {"r²SCAN": 1, "PBEsol": 1, "RPBE": 1}, "migration barrier, eV": {"r²SCAN": 0.97, "PBEsol": 0.94, "RPBE": 0.9, "spread": "0.07 eV, or 7% of their mean size"}, "activation energy, with its formation, eV": {"r²SCAN": 1.78, "PBEsol": 1.74, "RPBE": 1.63, "spread": "0.14 eV, or 8% of their mean size"}, "rates": {"r²SCAN unstable mode, i THz": 2.4, "r²SCAN Vineyard prefactor from form 1, in the fixed cell, THz": 5.8, "log10 of the passages over one such saddle each way, per second, over the number of defects in the lowest form": {"100 °C": {"r²SCAN": -0.4, "PBEsol": 0.0, "RPBE": 0.6, "spread": 1.0}, "300 °C": {"r²SCAN": 4.2, "PBEsol": 4.5, "RPBE": 4.8, "spread": 0.6}, "400 °C": {"r²SCAN": 5.5, "PBEsol": 5.7, "RPBE": 6.0, "spread": 0.5}}}, "log10 of the defect's own diffusion coefficient at 300 °C, in cm²/s": {"r²SCAN": -10.9, "PBEsol": -10.6, "RPBE": -10.3}, "log10 of δD, in cm³/s": {"100 °C": {"r²SCAN": -33.8, "PBEsol": -33.3, "RPBE": -31.8, "spread": 2.0}, "300 °C": {"r²SCAN": -25.4, "PBEsol": -25.1, "RPBE": -24.1, "spread": 1.3}, "400 °C": {"r²SCAN": -23.1, "PBEsol": -22.9, "RPBE": -22.0, "spread": 1.1}}, "limiting saddle, in r²SCAN": {"moving atoms": [{"element": "W", "off the straight line": 0.09, "neighbours": {"W": "1 at 2.40, 2 at 2.58"}, "Bader charge": -0.17}], "structure": {"elements, in order": "W73", "positions": [[0.9148, 0.489, 6.5], [9.1481, -3.9119, 7.3469], [10.9777, -1.467, 8.1939], [1.8296, 0.978, 9.0408], [10.0629, -3.4229, 9.8878], [3.6592, 0.489, 6.5], [11.8925, -3.9119, 7.3469], [13.7221, -1.467, 8.1939], [4.574, 0.978, 9.0408], [3.6592, 3.4229, 9.8878], [6.4036, 0.489, 6.5], [5.4888, 2.9339, 7.3469], [7.3184, 5.3788, 8.1939], [7.3184, 0.978, 9.0408], [6.4036, 3.4229, 9.8878], [9.1481, 0.489, 6.5], [8.2333, 2.9339, 7.3469], [2.7444, -1.467, 8.1939], [10.0629, 0.978, 9.0408], [9.1481, 3.4229, 9.8878], [11.8925, 0.489, 6.5], [10.9777, 2.9339, 7.3469], [5.4888, -1.467, 8.1939], [12.8073, 0.978, 9.0408], [4.574, -3.4229, 9.8878], [14.6369, 0.489, 6.5], [6.4037, -3.9119, 7.3469], [8.2333, -1.467, 8.1939], [8.2333, -5.8678, 9.0408], [7.3185, -3.4229, 9.8878], [9.1378, -0.9774, 10.7233], [9.168, -5.3691, 11.6064], [11.001, -2.9362, 12.4297], [10.0744, -0.4791, 13.2917], [10.0896, -4.8873, 14.197], [9.1157, -2.4487, 14.9011], [16.3952, -0.0621, 15.663], [11.8797, -0.9769, 10.7197], [2.7531, 1.4614, 11.5461], [4.6028, 3.9428, 12.433], [12.8206, -0.4652, 13.2685], [3.6982, 1.9365, 13.9954], [11.8642, -2.4188, 14.9268], [2.6559, -0.0838, 15.6906], [14.6307, -0.9729, 10.7197], [5.5248, 1.4703, 11.583], [7.3353, 3.9171, 12.4494], [15.5605, -0.4839, 13.2878], [6.422, 1.9655, 14.1962], [5.4358, 4.3897, 14.9396], [5.3875, -0.0435, 15.66], [8.2195, 5.8593, 10.7242], [8.2544, 1.4777, 11.6075], [10.0821, 3.9117, 12.4484], [1.8299, -0.4833, 13.2571], [9.1543, 1.9692, 14.1691], [8.1782, 4.4039, 14.8998], [8.1281, -0.0587, 15.6458], [3.6518, -0.9879, 10.7136], [10.9982, 1.4802, 11.5985], [5.5192, -2.9327, 12.4435], [4.5801, -0.5117, 13.2797], [11.9073, 1.9762, 14.168], [3.6124, -2.4905, 14.8931], [10.8727, -0.0221, 15.6551], [6.3959, -0.9808, 10.7214], [13.7481, 1.478, 11.6052], [8.265, -2.9329, 12.4518], [7.3281, -0.4857, 13.287], [7.3445, -4.8742, 14.1782], [6.3566, -2.4437, 14.8866], [13.6327, -0.0546, 15.6251], [3.2978, 2.3347, 16.332]]}}}, "across [-111]": {"the hops in one period of r²SCAN's route, each in some orientation and sense": [4, 2, 3], "limiting hop": {"r²SCAN": 4, "PBEsol": 4, "RPBE": 4}, "migration barrier, eV": {"r²SCAN": 2.34, "PBEsol": 2.29, "RPBE": 2.14, "spread": "0.20 eV, or 9% of their mean size"}, "activation energy, with its formation, eV": {"r²SCAN": 3.14, "PBEsol": 3.09, "RPBE": 2.87, "spread": "0.28 eV, or 9% of their mean size"}, "rates": {"r²SCAN unstable mode, i THz": 1.5, "r²SCAN Vineyard prefactor from form 1, in the fixed cell, THz": 11.0, "log10 of the passages over one such saddle each way, per second, over the number of defects in the lowest form": {"100 °C": {"r²SCAN": -18.6, "PBEsol": -17.8, "RPBE": -15.8, "spread": 2.8}, "300 °C": {"r²SCAN": -7.5, "PBEsol": -7.1, "RPBE": -5.8, "spread": 1.7}, "400 °C": {"r²SCAN": -4.5, "PBEsol": -4.1, "RPBE": -3.0, "spread": 1.5}}}, "log10 of the defect's own diffusion coefficient at 300 °C, in cm²/s": {"r²SCAN": -21.9, "PBEsol": -21.4, "RPBE": -20.1}, "log10 of δD, in cm³/s": {"100 °C": {"r²SCAN": -51.2, "PBEsol": -50.4, "RPBE": -47.5, "spread": 3.7}, "300 °C": {"r²SCAN": -36.4, "PBEsol": -35.9, "RPBE": -34.0, "spread": 2.4}, "400 °C": {"r²SCAN": -32.3, "PBEsol": -31.9, "RPBE": -30.2, "spread": 2.1}}, "limiting saddle, in r²SCAN": {"moving atoms": [{"element": "W", "off the straight line": 0.19, "neighbours": {"W": "1 at 2.38, 1 at 2.46, 1 at 2.72, 1 at 2.88, 1 at 2.98, 1 at 2.99"}, "Bader charge": -0.15}, {"element": "W", "off the straight line": 0.3, "neighbours": {"W": "1 at 2.38, 1 at 2.50, 1 at 2.63, 1 at 2.68"}, "Bader charge": -0.28}], "structure": {"elements, in order": "W73", "positions": [[0.9148, 0.489, 6.5], [9.1481, -3.9119, 7.3469], [10.9777, -1.467, 8.1939], [1.8296, 0.978, 9.0408], [10.0629, -3.4229, 9.8878], [3.6592, 0.489, 6.5], [11.8925, -3.9119, 7.3469], [13.7221, -1.467, 8.1939], [4.574, 0.978, 9.0408], [3.6592, 3.4229, 9.8878], [6.4036, 0.489, 6.5], [5.4888, 2.9339, 7.3469], [7.3184, 5.3788, 8.1939], [7.3184, 0.978, 9.0408], [6.4036, 3.4229, 9.8878], [9.1481, 0.489, 6.5], [8.2333, 2.9339, 7.3469], [2.7444, -1.467, 8.1939], [10.0629, 0.978, 9.0408], [9.1481, 3.4229, 9.8878], [11.8925, 0.489, 6.5], [10.9777, 2.9339, 7.3469], [5.4888, -1.467, 8.1939], [12.8073, 0.978, 9.0408], [4.574, -3.4229, 9.8878], [14.6369, 0.489, 6.5], [6.4037, -3.9119, 7.3469], [8.2333, -1.467, 8.1939], [8.2333, -5.8678, 9.0408], [7.3185, -3.4229, 9.8878], [9.1412, -0.9757, 10.7155], [9.1598, -5.3796, 11.5834], [11.0081, -2.8994, 12.4081], [10.0661, -0.482, 13.2759], [10.1735, -4.8107, 14.053], [9.0903, -2.4681, 14.8884], [11.8903, -0.9691, 10.7205], [2.779, 1.4715, 11.5792], [4.5991, 3.9185, 12.407], [12.8172, -0.4925, 13.2835], [3.7074, 1.945, 14.1404], [11.8125, -2.4404, 14.8716], [2.6268, -0.0228, 15.6184], [14.638, -0.9718, 10.7516], [5.516, 1.4647, 11.588], [7.3306, 3.9175, 12.4418], [15.5913, -0.4456, 13.424], [6.4406, 1.9194, 14.1361], [5.3791, 4.2874, 14.846], [5.4029, -0.0679, 15.6245], [8.2161, 5.8643, 10.7303], [8.2575, 1.4787, 11.5954], [10.0877, 3.9139, 12.4385], [1.8335, -0.4826, 13.2768], [9.1604, 1.9655, 14.1689], [8.2174, 4.3722, 14.8814], [8.1505, -0.0893, 15.6325], [3.6466, -0.9831, 10.7195], [11.0001, 1.4768, 11.6022], [5.5097, -2.9351, 12.4474], [4.5857, -0.4996, 13.2714], [11.8851, 1.9583, 14.173], [3.6057, -2.4542, 14.8885], [10.8713, -0.0518, 15.652], [6.3929, -0.9832, 10.7173], [13.7464, 1.4701, 11.6077], [8.2541, -2.9321, 12.4384], [7.3323, -0.5007, 13.2715], [7.2947, -4.8806, 14.1753], [6.3355, -2.4656, 14.9094], [13.5887, -0.0279, 15.6774], [16.3921, 0.9296, 15.952], [15.7683, -1.275, 16.6004]]}}}}, "for reference, copper's adatom on (111), calculated alike": {"migration barrier, eV": {"r²SCAN": 0.05, "PBEsol": 0.05, "RPBE": 0.05}, "activation energy, with its formation, eV": {"r²SCAN": 0.94, "PBEsol": 0.99, "RPBE": 0.75}}, "run_times": ["r²SCAN relaxation of the crystal, and its stresses in each functional, in the DFT code (1 atoms): 14 s on 16 vCPUs (AMD EPYC).", "r²SCAN relaxation of the clean face in the DFT code, 2 runs (12 to 16 atoms): 18 to 53 s each on 16 vCPUs (AMD EPYC, Intel Xeon).", "r²SCAN relaxation, 5 runs (72 to 144 atoms): 9 to 17 s each on one H100.", "r²SCAN single point, with a search for lower electronic states, in the DFT code, 9 runs (72 to 144 atoms): 58 to 131 s each on one H100.", "PBEsol single point, with a search for lower electronic states, in the DFT code, 14 runs (72 to 145 atoms): 14 to 34 s each on one H100.", "RPBE single point, with a search for lower electronic states, in the DFT code, 14 runs (72 to 145 atoms): 17 to 45 s each on one H100.", "r²SCAN vibrations in the DFT code (72 atoms): 45 s on one H100.", "search for forms and paths on a learned potential, 2 runs (73 to 145 atoms): 1,092 to 2,504 s each on 16 vCPUs (AMD EPYC).", "r²SCAN single points on proposed structures in the DFT code, 4 runs (73 atoms): 7 to 19 s each on one H100.", "r²SCAN climbing-image elastic band in the DFT code, 4 runs (73 atoms): 30 to 40 s each on one H100.", "r²SCAN vibrations, for some of the atoms, in the DFT code, 9 runs (73 atoms): 82 to 94 s each on one H100.", "search for forms and paths on a learned potential (73 atoms): 866 s on 32 vCPUs (AMD EPYC)."]}